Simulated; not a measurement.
{"formula": "K2TiSe3", "space_group": "C2/c", "property": "spin–orbit splittings at the band edges", "method": {"name": "r²SCAN with spin–orbit coupling", "program": "dft", "known_error": "In our tests on 11 semiconductors with no atom heavier than tellurium, r²SCAN's split-off energies were typically 5% under the measured ones (in Carrier and Wei, arXiv:cond-mat/0403409), while its gaps are usually too narrow, and its spin splittings have had only one test against measurement (Sakano et al., arXiv:1205.3005)."}, "notes": ["The bands, and so the gap, were made self-consistent with spin–orbit coupling, with no atom moved.", "The crystal has an inversion, which with time reversal keeps every level twofold, so no band's spins are split.", "Coordinates of k are in the reciprocal axes of the conventional cell.", "The remaining notes are on the crystal's structure and ground state.", "The gap in r²SCAN+rVV10 is typically 20 to 30% too narrow, by our tests."], "structure": {"cell": {"a": 11.978, "b": 8.61, "c": 6.844, "beta": 95.26}, "sites": [["K", "8f", 0.1569, 0.1683, 0.2047], ["Ti", "4e", 0, 0.5848, 0.25], ["Se", "4e", 0, 0.8558, 0.25], ["Se", "8f", 0.1422, 0.4754, 0.4994]], "relaxed_in": "r²SCAN+rVV10", "starting_structure": "a calculated one, made by putting other elements into a structure from the Materials Project or the Crystallography Open Database and relaxing it with the learned potential PET-OMat"}, "values": {"r²SCAN_gap_without_the_coupling_eV": 1.17, "r²SCAN_gap_with_the_coupling_eV": 1.16, "valence_top_at": "Γ", "conduction_bottom_at": "zone-boundary point k = (1, 0, 0)", "valence_spin_splitting_meV": 0, "valence_spin_splitting_coefficient_α_eV_Å": 0, "conduction_spin_splitting_meV": 0, "conduction_spin_splitting_coefficient_α_eV_Å": 0}, "ground_state": {"method": "r²SCAN+rVV10", "program": "dft", "energy_above_hull_meV_per_atom": 0, "magnetic_order": "none"}, "notes_on_the_results": {"notes": ["Without the coupling, neither edge is a threefold level that lies clear of the other bands, so no split-off energy is given."]}, "run_times": {"this_property": ["r²SCAN single point (12 atoms, 30 k-points): 13 s on 4 vCPUs (Intel Xeon).", "r²SCAN single point (12 atoms, 147 k-points): 12 s on 16 vCPUs (Intel Xeon).", "r²SCAN single point with band energies (12 atoms, 30 k-points, bands at 77 k-points): 10 s on 16 vCPUs (Intel Xeon).", "r²SCAN single point with band energies, 2 runs (12 atoms, 30 k-points): 18 s (bands at 8 k-points) and 35 s (bands at 29 k-points) on 4 vCPUs (Intel Xeon).", "r²SCAN+SOC single point with band energies (12 atoms, 30 k-points, with a search for the band edges over many further k-points): 31 s on 16 vCPUs (Intel Xeon).", "Together these used 19 vCPU-minutes."]}}